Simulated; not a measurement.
{"formula": "MgTe", "space_group": "P4_2/mnm", "property": "large polarons", "method": {"name": "r²SCAN+rVV10, by Fröhlich's model and Feynman's solution of it, from the band masses, the Born charges and the vibrations at Γ, with the response to a field in r²SCAN", "program": "dft", "known_error": "In our tests on six simple semiconductors and halides, the electrons' coupling lay within 20% of the value that follows from measurements in five (listed by Devreese, arXiv:cond-mat/0004497) and was half of it in CuCl (whose measured phonon we took from memory), and holes, edges of d or f bands and compounds of Pb, Bi or Po weren't tested."}, "notes": ["Spin–orbit coupling is left out. Where an edge is made of the levels of Te, other than s levels, it can change that carrier's mass severalfold, and the other values change with the mass.", "Masses are in electron masses, at the polar phonons' energy from each band edge, and α is the Fröhlich coupling. The model leaves out short-range forces, which can trap a carrier whatever its α.", "The remaining notes are on the crystal's structure and ground state.", "The gap in r²SCAN+rVV10 is typically 20 to 30% too narrow, by our tests.", "With spin–orbit coupling a gap in r²SCAN+rVV10 is usually too narrow, so it needn't be nearer the real one than the gap without."], "caution": "Some of these results are doubtful; see the notes after them.", "values": {"electron_frohlich_coupling": 0.601, "electron_polaron_binding_meV": 21, "electron_polaron_mass_m_e": 0.22, "hole_frohlich_coupling": 1.63, "hole_polaron_binding_meV": 59, "hole_polaron_mass_m_e": 1.7, "mean_longitudinal_polar_phonon_meV": 35}, "structure": {"cell": {"a": 7.739, "c": 4.643}, "sites": [["Mg", "4f", 0.1694, 0.1694, 0], ["Te", "4g", 0.1925, 0.8075, 0]], "relaxed_in": "r²SCAN+rVV10", "starting_structure": "a calculated one from the Alexandria database"}, "ground_state": {"method": "r²SCAN+rVV10", "program": "dft", "energy_above_hull_meV_per_atom": 38, "magnetic_order": "none"}, "notes_on_the_results": {"notes": ["ε∞ is 4.76 and ε₀ is 7.02, and 1/ε∞ − 1/ε₀, as a mean over directions, is 0.0675. The longitudinal polar modes that screen most lie between 31 and 38 meV.", "Electrons, at Γ: the conductivity mass is 0.20, and α uses ⟨√m⟩² = 0.20. Summed over the polar modes, α is 0.60, and with a mean phonon of 35 meV the length √(ħ/2mω) is 23.2 Å. The polaron is bound by 21.2 meV, and its mass is 0.22.", "Holes, at Γ: the conductivity mass is 1.2, and α uses ⟨√m⟩² = 1.5. Summed over the polar modes, α is 1.63, and with a mean phonon of 35 meV the length √(ħ/2mω) is 8.5 Å. The polaron is bound by 58.5 meV, and its mass is 1.7.", "The lowest vibration at Γ, at 9 cm⁻¹, is too near zero to tell whether the crystal would distort.", "The remaining notes are on the crystal's structure and ground state.", "The crystal lies 38 meV per atom above another structure of this formula, a measured one (COD 1538744) in space group P6_3mc."]}, "run_times": {"this_property": ["r²SCAN+rVV10 finite-difference Γ-point phonons with their ground state (8 atoms, 45 k-points): 18 s on 16 vCPUs (Intel Xeon).", "r²SCAN DFPT permittivity and Born charges with their ground state (8 atoms, 45 k-points, further k-points of its own for the field's response): 37 s on 4 vCPUs (AMD EPYC).", "r²SCAN+rVV10 single point with band energies, 3 runs (8 atoms, 45 k-points): from 8 s (bands at 10 k-points) to 17 s (bands at 49 k-points) on 4 vCPUs (Intel Xeon), summing to 33 s.", "Together these used 9.5 vCPU-minutes."]}}